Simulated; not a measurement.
{"material": "amorphous Si₀.₉Ga₀.₁O₁.₄₂N₀.₃₅ on Si", "family": "amorphous insulators on silicon, germanium and other cubic channels", "design": {"channel": "Si", "host": "Si", "guest": "Ga", "share": 0.1, "nitrogen": 0.2}, "what": "one cell of amorphous Si₀.₉Ga₀.₁O₁.₄₂N₀.₃₅", "formula": "Ga4N16O60Si39", "method": "Quenched from the melt with the learned potential PET-MAD, which also gave the vibrations, and relaxed with its cell in r²SCAN (our DFT code). The gap with vibrations is from one snapshot, so its difference from the gap at rest is noisy. A gap is at Γ. It passes over one filled level for every 20 anions, and up to as many empty ones that are spread over fewer than ten atoms. The optical permittivity is from r²SCAN in VASP.", "check_against_measurements": {"summary": "This method failed its check, against internal photoemission from one group on 12 channels and photoemission from seven groups on silicon. Between channels, a change in the insulator's conduction edge over the channel's valence edge was 0.68 eV off (root mean square), where 0.5 was allowed and predicting no change gives 0.70. A change of insulator was 0.69 eV off for electrons, against 0.64, and 0.87 for holes, against 0.92. Without silica, both were about twice as far off as predicting no change. Against internal photoemission, the conduction edges of insulators other than silica lay 0.5 eV too low on silicon, on average, and 0.5 eV too high on germanium. Barriers for holes were 0.7 eV too high on average, and Al₂O₃'s and HfO₂'s on silicon 0.9 to 2.3 eV too high. Nine of the alloy channels weren't compared, SiGe among them. The channel's gap, which the barrier for electrons subtracts, is unchecked, as are the density, the permittivity and the bonds.", "properties": {}}, "caveats": ["By our own rule, a cell is partly crystallised if its cations' strongest Bragg peak is over half a perfect crystal's. Glassy ones have 0.15 to 0.4 of it, and some lie between.", "The hybrid's gaps of these glasses can miss those of real films by about 2 eV either way. Silica's is 9.9 eV against a measured 8.9 (Afanas'ev and Stesmans, 2000)."], "quench_ps": 13.8, "partly_crystallised": false, "density_g_cm3": 2.531, "optical_permittivity_zz": 2.504, "gap_ev": {"r2scan": 4.365, "hse06": 5.352, "dielectric_dependent_pbe0": 7.535, "dielectric_dependent_pbe0_with_vibrations": 7.095}, "cations": {"Ga": {"anions_around": 3.75, "median_bond_angstrom": 1.851}, "Si": {"anions_around": 3.974, "median_bond_angstrom": 1.635}}, "largest_force_left_ev_angstrom": 0.042, "structure_from_learned_potential": {"lattice_angstrom": [[11.925, 0.0, 0.0], [0.0, 11.925, 0.0], [0.0, 0.0, 11.925]], "sites_fractional": [["O", 0.1384, 0.3161, 0.4499], ["Si", 0.39, 0.4922, 0.3732], ["Si", 0.0027, 0.8349, 0.6956], ["Ga", 0.8893, 0.2561, 0.9473], ["Si", 0.0571, 0.807, 0.9391], ["O", 0.0217, 0.7148, 0.0328], ["O", 0.8498, 0.6942, 0.1686], ["O", 0.3801, 0.9435, 0.9176], ["O", 0.8499, 0.1011, 0.889], ["Si", 0.7878, 0.701, 0.2887], ["N", 0.6487, 0.2051, 0.763], ["Si", 0.1183, 0.423, 0.5231], ["O", 0.0138, 0.4014, 0.6223], ["N", 0.845, 0.1729, 0.3307], ["Si", 0.2282, 0.4105, 0.1975], ["Si", 0.45, 0.6678, 0.7606], ["O", 0.5907, 0.9805, 0.3648], ["Si", 0.9104, 0.4449, 0.5213], ["N", 0.8028, 0.1339, 0.5807], ["Si", 0.0079, 0.6389, 0.3839], ["O", 0.387, 0.9689, 0.3654], ["N", 0.8304, 0.3344, 0.7075], ["N", 0.0147, 0.2969, 0.8506], ["O", 0.4606, 0.9538, 0.1146], ["O", 0.1313, 0.1693, 0.2974], ["N", 0.5396, 0.8133, 0.47], ["Si", 0.9006, 0.1759, 0.4724], ["O", 0.1947, 0.667, 0.6051], ["Si", 0.4887, 0.9536, 0.4558], ["N", 0.0239, 0.5158, 0.4603], ["O", 0.5386, 0.746, 0.6945], ["O", 0.1131, 0.8652, 0.6204], ["Si", 0.1268, 0.2107, 0.8411], ["O", 0.7253, 0.7417, 0.5761], ["O", 0.2128, 0.2166, 0.944], ["O", 0.1919, 0.8279, 0.9532], ["O", 0.2546, 0.5358, 0.1512], ["O", 0.3148, 0.8143, 0.2368], ["Si", 0.8039, 0.3111, 0.3414], ["Si", 0.8438, 0.7739, 0.5226], ["O", 0.3492, 0.4818, 0.9639], ["O", 0.1949, 0.2532, 0.73], ["Si", 0.393, 0.1582, 0.5168], ["Si", 0.2877, 0.572, 0.5844], ["Si", 0.9682, 0.6369, 0.1307], ["O", 0.0381, 0.7684, 0.8098], ["Ga", 0.9258, 0.1522, 0.2023], ["Si", 0.4253, 0.831, 0.1597], ["Si", 0.6773, 0.4871, 0.6006], ["O", 0.2987, 0.41, 0.3161], ["O", 0.0929, 0.3934, 0.2084], ["O", 0.3248, 0.5785, 0.455], ["O", 0.4054, 0.1454, 0.0188], ["Si", 0.6391, 0.2993, 0.8653], ["O", 0.3707, 0.3937, 0.7693], ["N", 0.0269, 0.1279, 0.4995], ["Si", 0.5578, 0.6347, 0.2228], ["Si", 0.1376, 0.1792, 0.4354], ["O", 0.3793, 0.2488, 0.6163], ["O", 0.8372, 0.9126, 0.5227], ["O", 0.9132, 0.4924, 0.8062], ["O", 0.5304, 0.5911, 0.0979], ["Si", 0.9616, 0.3732, 0.7483], ["Si", 0.1353, 0.0565, 0.2212], ["O", 0.7359, 0.8241, 0.3153], ["Si", 0.2806, 0.189, 0.0573], ["Si", 0.4366, 0.4524, 0.8696], ["N", 0.8742, 0.6919, 0.4032], ["O", 0.0748, 0.0853, 0.8375], ["O", 0.4515, 0.0375, 0.556], ["O", 0.4815, 0.4193, 0.4393], ["O", 0.9515, 0.5084, 0.0866], ["O", 0.5011, 0.5697, 0.8396], ["Si", 0.8186, 0.9957, 0.6318], ["O", 0.459, 0.5729, 0.2914], ["Si", 0.2802, 0.8901, 0.3446], ["Si", 0.3245, 0.8208, 0.9326], ["N", 0.5376, 0.7784, 0.2294], ["O", 0.2817, 0.303, 0.1301], ["O", 0.9834, 0.9222, 0.9472], ["O", 0.592, 0.5831, 0.5535], ["O", 0.3822, 0.757, 0.0457], ["Si", 0.2937, 0.3317, 0.6798], ["O", 0.5845, 0.0383, 0.9419], ["Si", 0.5929, 0.7229, 0.5704], ["Ga", 0.3793, 0.5761, 0.0766], ["O", 0.2693, 0.8301, 0.4658], ["Si", 0.573, 0.3203, 0.4476], ["N", 0.9276, 0.9551, 0.7243], ["Si", 0.7882, 0.4374, 0.8027], ["O", 0.7077, 0.9721, 0.7095], ["O", 0.36, 0.7428, 0.8288], ["N", 0.9335, 0.2667, 0.0955], ["O", 0.0863, 0.7379, 0.4298], ["Si", 0.6058, 0.8471, 0.3381], ["O", 0.0349, 0.6282, 0.2504], ["O", 0.3887, 0.5964, 0.6655], ["Si", 0.9569, 0.0173, 0.851], ["O", 0.5279, 0.3561, 0.9082], ["O", 0.2674, 0.1397, 0.4682], ["O", 0.1702, 0.9552, 0.3045], ["N", 0.6468, 0.3457, 0.572], ["Si", 0.7351, 0.2472, 0.6461], ["O", 0.6672, 0.3279, 0.3472], ["N", 0.2328, 0.4419, 0.605], ["Ga", 0.6804, 0.0621, 0.8264], ["O", 0.2265, 0.0818, 0.1228], ["O", 0.8662, 0.402, 0.2588], ["Si", 0.4611, 0.023, 0.996], ["O", 0.0121, 0.0329, 0.1719], ["O", 0.6848, 0.4999, 0.7402], ["O", 0.4965, 0.2075, 0.4398], ["Si", 0.1645, 0.777, 0.532], ["O", 0.8051, 0.5206, 0.5575], ["O", 0.6806, 0.6141, 0.2796], ["Si", 0.9637, 0.3921, 0.1598], ["N", 0.755, 0.3571, 0.9197], ["O", 0.9362, 0.7439, 0.6181], ["N", 0.8686, 0.3232, 0.4698]]}, "structure_after_r2scan": {"lattice_angstrom": [[11.974, -0.001, 0.013], [-0.001, 11.698, 0.134], [0.013, 0.134, 11.986]], "sites_fractional": [["O", 0.1367, 0.3146, 0.4528], ["Si", 0.3887, 0.4933, 0.3731], ["Si", 0.0037, 0.8328, 0.6954], ["Ga", 0.8891, 0.2565, 0.9504], ["Si", 0.0621, 0.8053, 0.9371], ["O", 0.0293, 0.7134, 0.0342], ["O", 0.8534, 0.6968, 0.1685], ["O", 0.3842, 0.9487, 0.9161], ["O", 0.8503, 0.0988, 0.8905], ["Si", 0.7895, 0.7042, 0.287], ["N", 0.6493, 0.204, 0.7658], ["Si", 0.1182, 0.4223, 0.5253], ["O", 0.0136, 0.3999, 0.6237], ["N", 0.8434, 0.1708, 0.3353], ["Si", 0.2272, 0.4115, 0.1988], ["Si", 0.4504, 0.6709, 0.7561], ["O", 0.5888, 0.9857, 0.3557], ["Si", 0.9105, 0.445, 0.5221], ["N", 0.8018, 0.1327, 0.5846], ["Si", 0.0085, 0.6429, 0.3838], ["O", 0.3864, 0.9711, 0.3592], ["N", 0.8294, 0.3353, 0.7075], ["N", 0.0132, 0.2979, 0.8523], ["O", 0.4558, 0.9579, 0.1151], ["O", 0.1302, 0.1674, 0.3002], ["N", 0.5423, 0.8139, 0.4625], ["Si", 0.8996, 0.1726, 0.4755], ["O", 0.1898, 0.665, 0.6025], ["Si", 0.4888, 0.9545, 0.448], ["N", 0.0242, 0.5179, 0.4623], ["O", 0.539, 0.7496, 0.6882], ["O", 0.1116, 0.8677, 0.618], ["Si", 0.125, 0.2112, 0.8438], ["O", 0.7255, 0.7405, 0.5744], ["O", 0.2076, 0.219, 0.9479], ["O", 0.1957, 0.8303, 0.9484], ["O", 0.2555, 0.5381, 0.1489], ["O", 0.3173, 0.8092, 0.2386], ["Si", 0.8031, 0.3113, 0.3438], ["Si", 0.8446, 0.7738, 0.5232], ["O", 0.35, 0.4841, 0.9615], ["O", 0.1947, 0.2509, 0.7329], ["Si", 0.3909, 0.1552, 0.5174], ["Si", 0.287, 0.5735, 0.5821], ["Si", 0.9711, 0.6378, 0.1324], ["O", 0.0425, 0.7653, 0.8094], ["Ga", 0.9215, 0.1474, 0.2074], ["Si", 0.4249, 0.8308, 0.1586], ["Si", 0.6776, 0.4874, 0.5997], ["O", 0.2975, 0.4107, 0.317], ["O", 0.0924, 0.3923, 0.2099], ["O", 0.3233, 0.5813, 0.4527], ["O", 0.4025, 0.1514, 0.0176], ["Si", 0.638, 0.296, 0.8688], ["O", 0.3718, 0.3908, 0.7695], ["N", 0.0248, 0.1217, 0.5007], ["Si", 0.5607, 0.6333, 0.2207], ["Si", 0.1356, 0.1755, 0.4376], ["O", 0.3778, 0.2428, 0.6185], ["O", 0.8368, 0.9144, 0.5253], ["O", 0.9102, 0.4952, 0.8044], ["O", 0.5328, 0.5876, 0.0979], ["Si", 0.9591, 0.3742, 0.7489], ["Si", 0.1335, 0.0551, 0.2235], ["O", 0.7371, 0.8298, 0.3077], ["Si", 0.2783, 0.1907, 0.0587], ["Si", 0.4365, 0.4513, 0.8684], ["N", 0.8749, 0.6957, 0.4021], ["O", 0.0744, 0.0835, 0.838], ["O", 0.45, 0.0308, 0.5523], ["O", 0.4789, 0.4197, 0.4422], ["O", 0.9529, 0.5092, 0.0873], ["O", 0.5018, 0.5695, 0.834], ["Si", 0.8171, 0.993, 0.6364], ["O", 0.4602, 0.5734, 0.2904], ["Si", 0.282, 0.8874, 0.3434], ["Si", 0.3281, 0.8237, 0.9303], ["N", 0.5405, 0.7797, 0.2238], ["O", 0.2814, 0.3042, 0.132], ["O", 0.984, 0.9182, 0.9475], ["O", 0.591, 0.5828, 0.5504], ["O", 0.383, 0.7576, 0.0448], ["Si", 0.2946, 0.3287, 0.6814], ["O", 0.5861, 0.0466, 0.9475], ["Si", 0.5935, 0.7241, 0.566], ["Ga", 0.3819, 0.5751, 0.0751], ["O", 0.272, 0.8296, 0.4672], ["Si", 0.5724, 0.3208, 0.4502], ["N", 0.9271, 0.9524, 0.7266], ["Si", 0.786, 0.4384, 0.8022], ["O", 0.7084, 0.9663, 0.7161], ["O", 0.3641, 0.7471, 0.8269], ["N", 0.9319, 0.2645, 0.0983], ["O", 0.086, 0.7442, 0.4275], ["Si", 0.6071, 0.8504, 0.3306], ["O", 0.0367, 0.6292, 0.2519], ["O", 0.3863, 0.6019, 0.6623], ["Si", 0.9564, 0.0155, 0.8512], ["O", 0.5275, 0.3543, 0.9096], ["O", 0.2658, 0.1364, 0.4697], ["O", 0.1698, 0.9495, 0.3047], ["N", 0.6463, 0.3448, 0.5728], ["Si", 0.7344, 0.246, 0.6488], ["O", 0.6669, 0.33, 0.3505], ["N", 0.2339, 0.4403, 0.6046], ["Ga", 0.6838, 0.0589, 0.8305], ["O", 0.2248, 0.081, 0.1255], ["O", 0.8661, 0.4022, 0.2589], ["Si", 0.4611, 0.0289, 0.9964], ["O", 0.0109, 0.0299, 0.176], ["O", 0.6842, 0.5018, 0.7377], ["O", 0.495, 0.2067, 0.4413], ["Si", 0.163, 0.7799, 0.5304], ["O", 0.8049, 0.5217, 0.5553], ["O", 0.6829, 0.615, 0.2791], ["Si", 0.9638, 0.3903, 0.1611], ["N", 0.7541, 0.3552, 0.9193], ["O", 0.9364, 0.7414, 0.6191], ["N", 0.8696, 0.3229, 0.4698]]}, "run_times": ["r²SCAN and HSE06 on the channel's crystal in our DFT code (8 atoms): 26 s on 16 vCPUs (Intel Xeon).", "melt, quench and vibrations of the glass with PET-MAD, 6 runs (119 atoms): 2,761 to 3,071 s each on 4 vCPUs (AMD EPYC).", "r²SCAN relaxation of the glass in our DFT code, 5 runs (119 atoms): 201 to 391 s each on 16 vCPUs (Intel Xeon).", "levels of the glass in our DFT code, once with HSE06 and twice with dielectric-dependent PBE0, 5 runs (119 atoms): 186 to 902 s each on 16 vCPUs (AMD EPYC, Intel Xeon).", "r²SCAN relaxation of the glass in our DFT code, with no result: 1,004 s on 16 vCPUs (Intel Xeon).", "melt and quench of the insulator on the channel with PET-MAD, 10 runs (241 atoms): 746 to 1,467 s each on 16 vCPUs (AMD EPYC, Intel Xeon).", "r²SCAN relaxation of the stack in our DFT code, 10 runs (241 atoms): 98 to 322 s each on 16 vCPUs (AMD EPYC, Intel Xeon)."]}